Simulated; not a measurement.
{"formula": "PdAu4Zn", "space_group": "C2/m", "property": "plasma frequency and Fermi velocity", "method": {"name": "r²SCAN", "program": "The DFT code and BoltzTraP2 26.3.1", "known_error": "In our tests on 28 metals, its plasma frequencies missed the measured ones by 13% in the median and were mostly too high, most of all in the magnets Fe and FeSn, at 1.7 and 2.6 times the measured."}, "notes": ["BoltzTraP2 interpolated the bands from 1567 irreducible k-points. The sums over the Fermi surface are at 300 K, without spin–orbit coupling. The plasma frequency is Drude's, unscreened. All electrons are taken to have one mean free path λ, which isn't calculated. Correlations that make electrons heavier are left out."], "structure": {"cell": {"a": 4.87, "b": 8.864, "c": 4.807, "beta": 107.65}, "sites": [["Pd", "2a", 0, 0, 0], ["Au", "4g", 0, 0.3382, 0], ["Au", "4h", 0, 0.1626, 0.5], ["Zn", "2d", 0, 0.5, 0.5]], "relaxed_in": "r²SCAN", "starting_structure": "a calculated one from the Alexandria database"}, "values": {"plasma_frequency_eV": 7.16, "rms_fermi_velocity_1e5_m_per_s": 10.3, "resistivity_times_mean_free_path_1e-16_ohm_m2": 10.2, "lowest_plasma_frequency_eV": 6.72, "highest_plasma_frequency_eV": 7.41, "resistivity_times_mean_free_path_along_best_axis_1e-16_ohm_m2": 9.47, "resistivity_times_mean_free_path_along_worst_axis_1e-16_ohm_m2": 11.7}, "ground_state": {"method": "r²SCAN", "program": "dft", "energy_above_hull_meV_per_atom": 53, "magnetic_order": "none"}, "notes_on_the_results": {"notes": ["The plasma frequency is 7.41 eV at 12° from [10−1], 7.34 along b and 6.72 at 12° from [101], with a root mean square of 7.16. On their own k-mesh, these sums have 0.31 states per eV and atom at the Fermi level.", "The resistivity times λ is 9.47 × 10⁻¹⁶ Ω m² at 15° from [10−1], 9.66 along b and 11.7 at 16° from [101], with a harmonic mean of 10.2."]}, "run_times": {"this_property": ["r²SCAN single point with band energies, 5 runs (6 atoms, 8×8×8 k-mesh): from 15 s (bands at 222 k-points) to 21 s (bands at 320 k-points) on 16 vCPUs (Intel Xeon), summing to 92 s.", "BoltzTraP2, band interpolation and Boltzmann transport, 3 runs (6 atoms): from 13 s (4 bands, 222 irreducible k-points) to 15 s (5 bands, 1,567 irreducible k-points) on 4 vCPUs (Intel Xeon), summing to 42 s.", "Together these used 27 vCPU-minutes."]}}